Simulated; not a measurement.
{"formula": "Ta6C3N", "space_group": "R3", "property": "relaxed structure and formation energy", "method": {"name": "r²SCAN", "program": "dft", "known_error": "On alloys and other crystals with few anions or none in our tests, it missed measured formation enthalpies by 0.05 eV per atom and volumes by 1.5% on average. Its competing phases and elements may have used any of our builds. Put on one zero, their energies agreed within 0.13 meV per atom in nine of ten, but about one magnetic run in fifty ended in another state."}, "notes": ["A learned potential took the relaxation's first steps, and DFT finished it. No distortion of lower symmetry was looked for, except any that an order of spins or orbitals brings, so the crystal may be unstable against one.", "The values with spin–orbit coupling rest on a further run, with no atom moved. All the others leave it out.", "The hull is built from a list of measured and predicted phases of these elements, in the same method. Most of those were relaxed by a learned potential and then loosely by DFT, which in a few left the potential's cell as it was.", "In our tests the cohesive energies of 22 transition metals missed by 0.4 eV per atom on average, and a compound carries its elements' errors in proportion.", "The states at the Fermi level are averaged over about 0.1 eV.", "A label such as Ta1 counts that element's sites, in the structure's order.", "The formation energy is relative to bcc Ta, graphite and N₂ molecules.", "Our list of phases has no other structure of this formula, so none was compared."], "structure": {"cell": {"a": 5.401, "c": 15.026}, "sites": [["Ta", "9b", 0, 0.3268, 0], ["Ta", "9b", 0.0081, 0.6688, 0.1668], ["C", "3a", 0, 0, 0.0898], ["C", "3a", 0, 0, 0.4104], ["C", "3a", 0, 0, 0.9098], ["N", "3a", 0, 0, 0.5913]], "relaxed_in": "r²SCAN", "before_relaxation": {"source": "a calculated one from the Alexandria database", "space_group": "R3", "cell": {"a": 5.417, "c": 15.163}, "sites": [["Ta", "9b", 0.0002, 0.3265, 0], ["Ta", "9b", 0.0086, 0.6689, 0.1667], ["C", "3a", 0, 0, 0.0895], ["C", "3a", 0, 0, 0.4108], ["C", "3a", 0, 0, 0.9099], ["N", "3a", 0, 0, 0.5909]]}}, "values": {"formation_energy_eV_per_atom": -0.762, "energy_above_hull_meV_per_atom": 74, "cohesive_energy_eV_per_atom": 8.3, "band_gap_eV": 0.0, "states_at_fermi_level_per_eV_per_atom": 0.45, "unenhanced_sommerfeld_coefficient_mJ_per_K2_per_mol_of_atoms": 1.07, "density_g_per_cm3": 14.91, "volume_Å3_per_atom": 12.65, "magnetic_order": "none", "formation_energy_with_spin_orbit_eV_per_atom": -0.764, "band_gap_with_spin_orbit_eV": 0.0, "states_at_fermi_level_with_spin_orbit_per_eV_per_atom": 0.45, "dimensions_of_bonding": 3, "is_polar": true, "nearest_neighbours_Å": {"Ta–N": 2.14, "Ta–C": 2.15}, "neighbours": {"Ta1": "1 N at 2.14 Å, 3 C (1 at 2.16, 1 at 2.22 and 1 at 2.23 Å) and 12 Ta at 3.06 to 3.15 Å", "Ta2": "3 C (1 at 2.15, 1 at 2.16 and 1 at 2.22 Å), 1 N at 2.23 Å and 12 Ta at 3.05 to 3.17 Å", "C1": "6 Ta (3 at 2.15 and 3 at 2.22 Å)", "C2": "6 Ta (3 at 2.16 and 3 at 2.22 Å)", "C3": "6 Ta (3 at 2.16 and 3 at 2.23 Å)", "N": "6 Ta (3 at 2.14 and 3 at 2.23 Å)"}, "lowest_mixture_of_other_formulas": [{"formula": "Ta2C", "space_group": "P-3m1", "share_of_atoms": 0.45, "formation_energy_eV_per_atom": -0.698, "structure_is_from": "the Materials Project"}, {"formula": "Ta4C3", "space_group": "R-3m", "share_of_atoms": 0.35, "formation_energy_eV_per_atom": -0.715, "structure_is_from": "our own calculations"}, {"formula": "TaN", "space_group": "P-62m", "share_of_atoms": 0.2, "formation_energy_eV_per_atom": -1.359, "structure_is_from": "the Materials Project"}], "energy_above_that_mixture_meV_per_atom": 74}, "notes_on_the_results": {"notes": ["Through its 3 C and 1 N, each Ta shares edges with 4 Ta, and corners with 12 Ta (Ta–N/C–Ta 90 to 175°).", "No lower state came from starting with parallel spins."]}, "run_times": {"relaxation_and_ground_state": ["The learned potential PET-MAD, first guess at the structure, which DFT may not use (10 atoms): 13 s on 4 vCPUs (AMD EPYC).", "r²SCAN single point, 4 runs (10 atoms): from 10 s (81 k-points, spin-polarised) to 29 s (320 k-points, spin-polarised, light settings) on 4 vCPUs (AMD EPYC), summing to 78 s.", "r²SCAN single point (10 atoms, 9×9×9 k-mesh): 9 s on 16 vCPUs (AMD EPYC).", "r²SCAN relaxation, 2 runs (10 atoms): 9 s (7×7×7 k-mesh, 5 steps) and 18 s (9×9×9 k-mesh, 4 steps) on 16 vCPUs (AMD EPYC).", "r²SCAN single point with band energies (10 atoms, 432 k-points, bands at 294 k-points): 16 s on 16 vCPUs (AMD EPYC).", "r²SCAN single point with density of states (10 atoms, 196 k-points, 1,568-point k-mesh for the density of states): 12 s on 16 vCPUs (AMD EPYC).", "r²SCAN+SOC single point with density of states (10 atoms, 196 k-points, 1,568-point k-mesh for the density of states): 38 s on 16 vCPUs (AMD EPYC).", "Together these used 33 vCPU-minutes."]}}